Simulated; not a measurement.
{"formula": "Y4Ru2CuZn", "space_group": "R-3m", "property": "optical response and colour of a metal", "method": {"name": "r²SCAN", "program": "dft", "known_error": "In our tests on 21 metals, its reflectance near 633 nm missed the measured one by 4 percentage points in the median, but by 19 to 28 in copper, TiN and AuAl₂, and in an earlier test by 38 in VN."}, "notes": ["The spectrum is that of independent particles, without local fields or spin–orbit coupling. The free electrons' damping isn't calculated, but taken as 0.1 eV. The transitions between bands are smeared by 0.1 eV, and their lifetimes, which would smooth peaks and dips, are left out.", "A reflectance is a flat surface's at normal incidence, and the colour is that of its mirror reflection in daylight. They and ε are means over polarisations. The film is free-standing and has that mean ε, and the sunlight is AM1.5G. The sphere is far smaller than the wavelength, and a value for a range is a mean over photon energy. The dip is the lowest clear local minimum from 390 to 750 nm, and its place is only rough.", "The lowest plasmon is taken as the first energy at which ε₁ rises through zero with an ε₂ under 2, or under 5 if that zero is sharp. The strongest peak of energy loss can lie far higher. Over 8 eV ε₁ often grazes zero, so the plasmon can be many eV wide, and another zero could have counted. Its energy hasn't been tested against measurement."], "structure": {"cell": {"a": 4.872, "c": 23.876}, "sites": [["Y", "6c", 0, 0, 0.1235], ["Y", "6c", 0, 0, 0.3736], ["Ru", "6c", 0, 0, 0.2493], ["Cu", "3a", 0, 0, 0], ["Zn", "3b", 0, 0, 0.5]], "relaxed_in": "r²SCAN", "starting_structure": "a calculated one from the Alexandria database"}, "values": {"unscreened_plasma_energy_of_free_electrons_eV": 4.85, "polarisation_of_plasmon_and_onset": "none, as they are those of the mean ε", "lowest_plasmon_eV": 12.5, "interband_onset_eV": null, "reflectance_percent": {"450 nm": 49, "550 nm": 46, "633 nm": 50, "650 nm": 51}, "permittivity_at_633_nm": {"ε1": -1.5, "ε2": 14}, "dip_in_reflectance": {"wavelength_nm": 390, "reflectance_percent": 38}, "interband_ε2": {"0.5 eV": 44, "0.75 eV": 34, "1 eV": 27, "1.25 eV": 21, "1.5 eV": 16, "2 eV": 14, "3 eV": 9.0, "5 eV": 11}, "plasmonic_quality_−ε1/ε2_at_633_nm": 0.11, "colour_CIELAB": {"L*": 75, "a*": 2, "b*": -1, "C*": 2}, "sunlight_absorbed_by_an_opaque_piece_percent": 42, "daylight_through_a_10_nm_film_percent": 31, "width_of_hyperbolic_range_eV": 0.0, "absorption_of_a_small_sphere_in_water_um2_per_um3": {"400 to 700 nm": 20, "700 to 1350 nm": 7.1}, "mean_interband_ε2_from_800_to_2500_nm": 28}, "ground_state": {"method": "r²SCAN", "program": "dft", "energy_above_hull_meV_per_atom": 21, "magnetic_order": "none"}, "notes_on_the_results": {"notes": ["The free electrons' plasma energy is 4.85 eV (4.9 across c and 4.8 along c). The mean ε₁ first rises through zero at 2.15 eV, but with an ε₂ of 13 that is too damped to count as a plasmon. The lowest zero that is sharp, or has little loss, is the plasmon at 12.50 eV.", "Up to 8 eV, the mean ε₂ of the transitions between bands has local peaks of 12 at 3.6 eV and 13 at 4.6 eV. It is already over 1 at 0.3 eV, the lowest energy that is looked at, so no onset is given. A clear window, in which it stays under 1 just above the plasmon, is looked for only where the plasmon lies under 5 eV.", "Between 0.5 and 5 eV, a small sphere of it in water absorbs with its most prominent peak at 3.00 eV, where its cross-section for each volume is 31 μm² per μm³ and ε is −0.29 + 9.1i. By 5 eV that cross-section has risen further, to 47. The sphere's plasmon needs ε₁ near −3.5 and a small ε₂.", "From 3.69 eV to 3.75 eV, ε₁ is negative for one polarisation and positive for another. But to count as hyperbolic it has to be larger in size than ε₂ in both, and no such range is 0.05 eV wide. Within that stretch it comes nearest at 3.72 eV, where ε is −0.07 + 11i across c and 0.10 + 10i along c."]}, "run_times": {"this_property": ["r²SCAN single point with independent-particle optics (8 atoms, 392 k-points, 134 bands, k·p interpolation between the k-points): 87 s on 4 vCPUs (AMD EPYC)."]}}